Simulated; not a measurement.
{"material": "amorphous SiO₂/largely crystalline HfO₂ with an oxide layer of 50% Mo and 50% Y", "family": "dipole layers between amorphous silica and largely crystalline hafnia", "design": {"dopant": "Y", "codopant": "Mo", "share": 50}, "added_cations_1e14_per_cm2": {"Mo": 3.63, "Y": 3.63}, "method": "Learned potentials made this structure. NEP89 quenched the two films, and PET-MAD relaxed them, and then, with every mass set to 25 u, melted the middle of the stack at 5000 K, held it at 3200 K for 4.5 ps, cooled it to 1400 K in 9 ps and then to 100 K, and relaxed it. r²SCAN at 500 eV (PAW, Γ point, dipole correction) then relaxed it for up to 12 steps, towards 0.12 eV/Å. Atoms tagged 0 stayed where the potentials put them, and those tagged 2 moved as one body. The undoped stacks' and crystalline oxides' values were calculated beforehand in the DFT code, with the same PAW files. A threshold shift is the vacuum step of a blank, which is the same stack with a layer of HfO₂, less this stack's.", "check_against_measurements": "This method missed its check: for six elements, differences between mean shifts were 0.32 V off, where 0.25 was allowed and predicting no change gives 0.44. That supports a large change's direction, and not its size. The other quantities are unchecked. No measured shift was compared for Mo. Measured with Y alone, in other stacks: −0.14 V for 0.1 nm of its oxide, and −0.22 V for 0.7 nm (Zheng et al., IEEE Transactions on Electron Devices, 2022).", "limits": "There is no silicon channel, gate metal or fixed charge, and the layer was put at the interface by hand. The potentials have no explicit long-range electrostatics. PET-MAD's energies favour large dipoles more than r²SCAN's do, so it probably exaggerates differences between layers. The slab's free faces can set its gap. The melt's height is fixed by an assumed volume for each oxide, which the added thickness mostly repeats.", "note": "This is one small glass. Its step scatters from glass to glass by 0.6 to 1.2 V, depending on the layer, so only the mean of many is a prediction. A state's shares are as the DFT code divides it among the atoms, and another division would give other shares.", "zero_of_the_shifts": "The blank only adds HfO₂ to HfO₂, which should shift nothing, yet its vacuum step lies 0.26 ± 0.05 V from that of the stack with no layer, for an unknown cause. So the zero of these shifts is unsure by about that much, and those from the blank were mostly more negative than the measured ones. This layer's mean shift is negative from the blank and positive from the stack with no layer, so the calculation doesn't show which way it moves a threshold.", "threshold_shift_of_all_cells_V": {"mean": -0.226, "standard_error": 0.074, "cells": 128, "mean_from_the_stack_with_no_layer": 0.039}, "r2SCAN": {"vacuum_step_hafnia_less_silica_eV": -2.293, "slab_gap_eV": 1.288, "highest_filled_state_shares": {"O": 0.95, "Si": 0.02, "Hf": 0.0, "Y": 0.03, "Mo": 0.0}, "lowest_empty_state_shares": {"O": 0.36, "Si": 0.0, "Hf": 0.04, "Y": 0.01, "Mo": 0.6}, "threshold_shift_V": 0.792, "largest_force_left_eV_per_angstrom": 0.076, "dopants": {"Mo": {"effective_coordination_number": 4.28, "oxygen_bond_angstrom": 1.797, "share_of_its_oxygens_on_Si": 0.0, "share_of_its_oxygens_on_Hf": 0.5}, "Y": {"effective_coordination_number": 4.94, "oxygen_bond_angstrom": 2.239, "share_of_its_oxygens_on_Si": 0.22, "share_of_its_oxygens_on_Hf": 0.39}}, "Si_O_Si_bridges": 46, "oxygens_on_one_Si": 4, "O_O_bonds": 0}, "structure_from_the_learned_potentials": {"cell_angstrom": [10.5, 10.5, 30.0], "elements": "O Si O O O O Si O O O Si O O O Si O O Si O Si O Si O O O Si O Si Si O Si Si O O O O Si O O O O O Si O O O O O Si Si Si Si O O O O O O O O Si O O Si Si Si O O Si O Si O O Hf O Hf Hf Hf Hf O Hf O Hf Hf O O Hf O Hf O Hf O Hf O O Hf O O O Hf O Hf O O O O O O O O O O Hf O O O O O O O O O O O Hf Hf Hf O Hf O O Hf O O O O Hf O Hf O Hf O O O O Y O O O O O Y O Y O O O O Mo O Mo Mo O Mo O O O O O Y", "tags": "01010000100110100100010101110100001000111101111011010101101111101001001111221122122112121211222211111221222112212122211112221221111212111222212111111111111111111111111111", "positions_angstrom": [[2.121, 7.28, 5.205], [6.356, 8.679, 9.927], [10.264, 1.556, 7.94], [3.912, 1.612, 14.837], [2.691, 8.242, 7.694], [8.355, 8.876, 6.76], [4.831, 10.38, 6.089], [0.05, 10.174, 5.979], [5.099, 3.142, 13.152], [6.27, 8.581, 8.327], [0.687, 0.964, 6.716], [2.605, 9.364, 11.223], [1.579, 2.734, 9.836], [10.127, 7.461, 5.576], [1.524, 8.143, 11.251], [0.096, 8.623, 7.992], [5.405, 4.219, 6.355], [5.35, 5.837, 10.14], [1.073, 3.748, 7.545], [0.381, 2.865, 8.699], [3.674, 9.359, 5.51], [9.259, 2.874, 11.285], [3.021, 3.514, 5.682], [7.932, 8.794, 10.314], [0.8, 4.905, 5.221], [5.163, 4.635, 13.775], [5.029, 4.759, 15.398], [4.004, 1.921, 13.246], [0.868, 6.426, 5.789], [6.561, 4.996, 10.789], [1.425, 3.586, 5.969], [3.498, 0.993, 8.311], [4.831, 1.484, 5.614], [4.603, 10.494, 7.681], [6.956, 0.831, 13.75], [6.742, 6.724, 6.598], [9.913, 8.779, 6.53], [4.023, 2.496, 7.913], [3.422, 0.845, 9.888], [1.716, 4.67, 11.672], [8.429, 9.455, 12.743], [8.599, 4.161, 12.02], [6.857, 8.356, 6.841], [3.876, 5.569, 10.71], [2.165, 7.109, 12.309], [9.59, 3.249, 9.692], [5.705, 7.346, 10.536], [1.055, 6.288, 7.407], [2.9, 5.699, 11.999], [7.55, 5.378, 12.031], [1.317, 7.613, 8.297], [8.809, 8.353, 11.631], [0.813, 2.128, 5.566], [10.448, 8.474, 11.485], [2.126, 0.716, 7.459], [4.324, 0.562, 12.422], [2.692, 2.423, 12.426], [6.137, 9.443, 5.845], [8.434, 1.503, 11.619], [1.527, 7.338, 9.839], [3.922, 10.33, 11.048], [0.174, 2.606, 12.014], [3.837, 5.442, 13.285], [5.452, 5.758, 6.968], [8.358, 0.597, 13.014], [3.242, 7.932, 6.177], [4.287, 6.706, 6.361], [5.35, 9.787, 10.513], [4.372, 2.923, 6.37], [5.309, 5.519, 8.575], [1.594, 3.076, 11.454], [6.56, 5.371, 13.348], [6.258, 2.495, 16.389], [7.882, 2.708, 17.452], [2.562, 3.389, 22.774], [4.313, 4.804, 23.26], [7.874, 5.767, 19.38], [9.564, 3.152, 20.672], [4.312, 10.051, 23.273], [6.067, 5.916, 22.98], [6.022, 8.293, 20.693], [9.561, 3.386, 22.778], [0.812, 4.801, 23.26], [2.49, 8.538, 20.693], [0.839, 7.273, 20.859], [2.562, 0.664, 22.977], [0.667, 5.791, 19.442], [4.311, 8.677, 24.745], [0.706, 0.524, 19.206], [7.808, 3.428, 24.733], [7.813, 0.379, 19.457], [0.494, 5.077, 14.564], [9.563, 2.135, 24.362], [2.562, 8.638, 22.79], [4.309, 3.432, 24.731], [0.813, 10.049, 23.273], [0.935, 2.057, 20.529], [9.255, 1.877, 19.035], [2.454, 4.642, 19.448], [2.733, 3.012, 20.592], [2.621, 7.029, 19.105], [7.814, 4.801, 23.263], [0.812, 6.236, 24.791], [9.724, 8.6, 16.51], [4.313, 0.992, 24.79], [6.06, 3.391, 22.776], [6.06, 8.639, 22.79], [0.637, 4.557, 21.144], [7.828, 1.882, 21.015], [0.813, 0.991, 24.792], [0.815, 3.43, 24.731], [9.544, 4.5, 19.155], [2.563, 7.382, 24.369], [4.446, 1.931, 20.968], [7.818, 6.235, 24.793], [9.562, 0.658, 22.982], [6.064, 0.664, 22.979], [3.289, 2.159, 18.788], [7.81, 4.512, 21.128], [7.801, 9.7, 21.137], [0.799, 9.77, 21.145], [9.564, 5.914, 22.975], [9.561, 8.635, 22.788], [4.312, 6.237, 24.789], [4.413, 0.498, 19.371], [7.811, 10.049, 23.275], [6.063, 2.139, 24.36], [4.398, 5.061, 17.941], [6.242, 3.03, 20.624], [9.573, 9.768, 19.206], [9.522, 7.018, 19.138], [2.563, 2.14, 24.359], [4.316, 9.739, 21.09], [2.561, 5.916, 22.975], [4.222, 7.209, 20.933], [6.093, 9.583, 19.159], [9.561, 8.372, 20.694], [7.813, 0.99, 24.795], [9.564, 7.382, 24.369], [0.813, 8.677, 24.745], [6.064, 7.384, 24.371], [5.821, 6.674, 19.15], [7.808, 8.676, 24.747], [6.869, 8.337, 15.901], [4.33, 0.25, 17.148], [6.297, 0.405, 15.621], [8.045, 0.668, 17.133], [1.956, 3.406, 16.175], [1.849, 9.698, 15.457], [3.759, 7.902, 16.768], [0.678, 5.666, 17.32], [4.062, 2.886, 16.668], [7.742, 7.214, 20.845], [10.272, 0.157, 15.859], [2.53, 9.953, 19.214], [6.917, 3.977, 18.837], [8.838, 6.708, 14.676], [9.4, 3.424, 16.346], [8.439, 7.472, 16.115], [4.608, 9.431, 14.722], [3.493, 9.501, 16.025], [0.487, 4.369, 16.086], [9.546, 0.902, 14.067], [3.984, 5.859, 19.526], [0.882, 1.017, 17.401], [6.18, 1.614, 19.059], [8.328, 6.813, 11.937], [4.471, 4.565, 20.891], [7.731, 6.148, 17.241], [5.476, 6.48, 16.644]]}, "structure_after_r2SCAN": {"cell_angstrom": [10.5, 10.5, 30.0], "elements": "O Si O O O O Si O O O Si O O O Si O O Si O Si O Si O O O Si O Si Si O Si Si O O O O Si O O O O O Si O O O O O Si Si Si Si O O O O O O O O Si O O Si Si Si O O Si O Si O O Hf O Hf Hf Hf Hf O Hf O Hf Hf O O Hf O Hf O Hf O Hf O O Hf O O O Hf O Hf O O O O O O O O O O Hf O O O O O O O O O O O Hf Hf Hf O Hf O O Hf O O O O Hf O Hf O Hf O O O O Y O O O O O Y O Y O O O O Mo O Mo Mo O Mo O O O O O Y", "tags": "01010000100110100100010101110100001000111101111011010101101111101001001111221122122112121211222211111221222112212122211112221221111212111222212111111111111111111111111111", "positions_angstrom": [[2.121, 7.28, 5.205], [6.382, 8.641, 9.918], [10.264, 1.556, 7.94], [3.96, 1.478, 14.765], [2.691, 8.242, 7.694], [8.355, 8.876, 6.76], [4.831, 10.38, 6.089], [0.05, 10.174, 5.979], [5.09, 3.05, 13.038], [6.27, 8.581, 8.327], [0.687, 0.964, 6.716], [2.62, 9.291, 11.193], [1.579, 2.69, 9.825], [10.127, 7.461, 5.576], [1.532, 8.08, 11.246], [0.096, 8.623, 7.992], [5.405, 4.219, 6.355], [5.371, 5.81, 10.137], [1.073, 3.748, 7.545], [0.381, 2.865, 8.699], [3.674, 9.359, 5.51], [9.263, 2.833, 11.272], [3.021, 3.514, 5.682], [7.96, 8.749, 10.308], [0.8, 4.905, 5.221], [5.151, 4.512, 13.72], [5.014, 4.523, 15.345], [4.011, 1.823, 13.183], [0.868, 6.426, 5.789], [6.573, 4.946, 10.776], [1.425, 3.586, 5.969], [3.498, 0.993, 8.311], [4.831, 1.484, 5.614], [4.603, 10.494, 7.681], [6.969, 0.757, 13.71], [6.742, 6.724, 6.598], [9.913, 8.779, 6.53], [4.023, 2.496, 7.913], [3.422, 0.81, 9.887], [1.748, 4.599, 11.667], [8.438, 9.387, 12.741], [8.596, 4.1, 12.034], [6.857, 8.356, 6.841], [3.903, 5.55, 10.724], [2.169, 7.048, 12.309], [9.595, 3.25, 9.696], [5.753, 7.308, 10.546], [1.055, 6.288, 7.407], [2.912, 5.644, 11.996], [7.549, 5.317, 12.028], [1.317, 7.613, 8.297], [8.82, 8.287, 11.624], [0.813, 2.128, 5.566], [10.459, 8.408, 11.515], [2.126, 0.716, 7.459], [4.334, 0.461, 12.39], [2.67, 2.316, 12.416], [6.137, 9.443, 5.845], [8.449, 1.448, 11.587], [1.512, 7.29, 9.834], [3.93, 10.26, 11.005], [0.174, 2.564, 12.001], [3.833, 5.36, 13.292], [5.452, 5.758, 6.968], [8.372, 0.54, 12.974], [3.242, 7.932, 6.177], [4.287, 6.706, 6.361], [5.369, 9.744, 10.49], [4.372, 2.923, 6.37], [5.309, 5.519, 8.575], [1.599, 3.012, 11.441], [6.542, 5.28, 13.335], [6.185, 2.236, 16.346], [7.829, 2.399, 17.362], [2.467, 3.001, 22.673], [4.217, 4.415, 23.159], [7.776, 5.414, 19.301], [9.472, 2.789, 20.571], [4.217, 9.663, 23.172], [5.971, 5.527, 22.878], [5.938, 7.95, 20.588], [9.466, 2.998, 22.677], [0.717, 4.413, 23.159], [2.39, 8.185, 20.584], [0.752, 6.912, 20.735], [2.467, 0.275, 22.876], [0.568, 5.433, 19.322], [4.216, 8.289, 24.644], [0.584, 0.17, 19.099], [7.713, 3.04, 24.631], [7.703, 0.026, 19.328], [0.421, 4.789, 14.444], [9.468, 1.747, 24.26], [2.466, 8.249, 22.689], [4.214, 3.043, 24.629], [0.718, 9.661, 23.172], [0.841, 1.695, 20.42], [9.17, 1.525, 18.942], [2.37, 4.326, 19.361], [2.628, 2.67, 20.484], [2.57, 6.709, 18.987], [7.719, 4.413, 23.162], [0.717, 5.847, 24.689], [9.655, 8.335, 16.471], [4.218, 0.604, 24.689], [5.964, 3.003, 22.675], [5.965, 8.251, 22.689], [0.553, 4.182, 21.038], [7.731, 1.514, 20.908], [0.718, 0.603, 24.69], [0.72, 3.042, 24.629], [9.451, 4.145, 19.06], [2.467, 6.994, 24.268], [4.326, 1.564, 20.884], [7.723, 5.847, 24.692], [9.467, 0.27, 22.881], [5.969, 0.276, 22.878], [3.2, 1.849, 18.696], [7.718, 4.145, 21.04], [7.689, 9.334, 21.026], [0.701, 9.399, 21.046], [9.468, 5.525, 22.874], [9.465, 8.247, 22.687], [4.217, 5.848, 24.688], [4.304, 0.164, 19.266], [7.716, 9.661, 23.174], [5.968, 1.751, 24.259], [4.327, 4.768, 17.866], [6.143, 2.657, 20.529], [9.465, 9.41, 19.116], [9.419, 6.664, 19.045], [2.468, 1.752, 24.258], [4.225, 9.367, 20.98], [2.466, 5.528, 22.873], [4.135, 6.83, 20.87], [5.994, 9.226, 19.041], [9.46, 8.013, 20.591], [7.718, 0.602, 24.694], [9.469, 6.994, 24.268], [0.717, 8.289, 24.644], [5.969, 6.996, 24.27], [5.725, 6.354, 19.081], [7.712, 8.287, 24.645], [6.82, 8.033, 15.847], [4.223, -0.07, 17.058], [6.186, 0.199, 15.492], [7.921, 0.366, 17.043], [1.88, 3.111, 16.073], [1.799, 9.382, 15.301], [3.68, 7.59, 16.65], [0.576, 5.359, 17.217], [4.013, 2.691, 16.6], [7.65, 6.852, 20.767], [10.258, -0.172, 15.68], [2.423, 9.618, 19.125], [6.831, 3.623, 18.766], [8.818, 6.45, 14.641], [9.326, 3.141, 16.244], [8.391, 7.181, 16.087], [4.548, 9.188, 14.624], [3.425, 9.189, 15.924], [0.411, 4.069, 15.958], [9.572, 0.838, 14.01], [3.894, 5.524, 19.464], [0.769, 0.655, 17.298], [6.064, 1.262, 18.977], [8.325, 6.755, 11.941], [4.37, 4.202, 20.804], [7.65, 5.831, 17.179], [5.429, 6.223, 16.596]]}, "run_times": ["melt and quench of 2 cells with the learned potential PET-MAD, 64 runs (170 atoms): 2,051 to 5,493 s each on 4 vCPUs (AMD EPYC, Intel Xeon).", "r²SCAN relaxation, 128 runs (170 atoms): 131 to 1,350 s each on 16 vCPUs (AMD EPYC, Intel Xeon).", "HSE06 single point, 4 runs (170 atoms): 487 to 845 s each on 16 vCPUs (AMD EPYC, Intel Xeon)."]}